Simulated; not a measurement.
{"formula": "Ba2Au3Sn", "space_group": "Pmm2", "property": "plasma frequency and Fermi velocity", "method": {"name": "r²SCAN", "program": "The DFT code and BoltzTraP2 26.3.1", "known_error": "In our tests on 28 metals, its plasma frequencies missed the measured ones by 13% in the median and were mostly too high, most of all in the magnets Fe and FeSn, at 1.7 and 2.6 times the measured."}, "notes": ["BoltzTraP2 interpolated the bands from 504 irreducible k-points. The sums over the Fermi surface are at 300 K, without spin–orbit coupling. The plasma frequency is Drude's, unscreened. All electrons are taken to have one mean free path λ, which isn't calculated. Correlations that make electrons heavier are left out."], "structure": {"cell": {"a": 4.268, "b": 4.916, "c": 8.425}, "sites": [["Ba", "1a", 0, 0, 0], ["Ba", "1b", 0, 0.5, 0.465], ["Au", "1c", 0.5, 0, 0.3208], ["Au", "1c", 0.5, 0, 0.6615], ["Au", "1d", 0.5, 0.5, 0.1394], ["Sn", "1d", 0.5, 0.5, 0.8034]], "relaxed_in": "r²SCAN", "starting_structure": "a calculated one from the Alexandria database"}, "values": {"plasma_frequency_eV": 3.43, "rms_fermi_velocity_1e5_m_per_s": 6.05, "resistivity_times_mean_free_path_1e-16_ohm_m2": 26.6, "lowest_plasma_frequency_eV": 2.8, "highest_plasma_frequency_eV": 3.8, "resistivity_times_mean_free_path_along_best_axis_1e-16_ohm_m2": 22.9, "resistivity_times_mean_free_path_along_worst_axis_1e-16_ohm_m2": 38.8}, "ground_state": {"method": "r²SCAN", "program": "dft", "energy_above_hull_meV_per_atom": 42, "magnetic_order": "none"}, "notes_on_the_results": {"notes": ["The plasma frequency is 3.80 eV along c, 3.60 along a and 2.80 along b, with a root mean square of 3.43. On their own k-mesh, these sums have 0.36 states per eV and atom at the Fermi level.", "The resistivity times λ is 22.9 × 10⁻¹⁶ Ω m² along c, 23.1 along a and 38.8 along b, with a harmonic mean of 26.6."]}, "run_times": {"this_property": ["r²SCAN single point with band energies (6 atoms, 252 k-points, bands at 80 k-points): 28 s on 4 vCPUs (AMD EPYC).", "r²SCAN single point with band energies, 4 runs (6 atoms, 252 k-points): from 12 s (bands at 210 k-points) to 19 s (bands at 504 k-points) on 16 vCPUs (AMD EPYC), summing to 60 s.", "BoltzTraP2, band interpolation and Boltzmann transport, 3 runs (6 atoms, 5 bands): from 6 s (504 irreducible k-points) to 8 s (210 irreducible k-points) on 4 vCPUs (AMD EPYC), summing to 21 s.", "Together these used 19 vCPU-minutes."]}}